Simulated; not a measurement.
{"title": "Diffusion of Ge through AuAl₂, by Al vacancies", "series": ["Ge in intermetallic compounds, on a host atom's site", "Guests in AuAl₂, on the Al site"], "method": "Plane-wave PAW DFT in our DFT code, in a neutral periodic cell of the ideal crystal, of fixed size, at 0 K, with no zero-point energy or spin–orbit coupling. The learned potential PET-MAD-S 1.6 proposed starting structures, and gives none of the values. r²SCAN relaxed them with quicker settings: a 2×2×2 k-mesh, a smearing of 0.2 eV, coarser grids, larger cores for a host's late metals, and plane waves that fade out around 390 eV. r²SCAN's energies are single points at those structures, on a 6×6×6 mesh (interpolated from a coarser one) with that cutoff at 450 eV and a search for lower electronic and magnetic states, and are extrapolated from a smearing of 0.1 eV to none. PBEsol, RPBE and optB86b-vdW gave single points on the coarse mesh, with spin only where r²SCAN has moments and with those structures stretched to each one's own lattice, and take r²SCAN's correction for the mesh.", "search": "The potential found 12 forms and tried 63 paths between them. r²SCAN then made 16 relaxations, screened the saddles that could matter by single points, and made 5 climbing-image elastic bands, from bent starts. No saddle's vibrations were calculated. The search allows one vacancy, within 5.5 Å of the guest, and at most one host atom on a wrong site, so it leaves out clusters of vacancies. This is diffusion through the perfect lattice, while in a real film grain boundaries are often much faster.", "definitions": "The migration barrier is the highest saddle of the lowest path found on which the guest can travel without end, over the defect's lowest form. The pair has to travel as a whole, so the vacancy must also get round the guest, or leave it and come back. A binding energy is positive where the two attract. The activation energies are the highest saddle over the lone guest on its site, with and without the cost of making the vacancy, and hold at low temperature while few guests are paired. But where a vacancy costs less than the binding energy, most guests on these sites are paired in equilibrium, so the one with equilibrium vacancies counts from the pair, and equals the migration barrier. Clusters aren't allowed for. A guest that prefers another sort of site has to pay that difference too. A removed host atom goes to a reservoir at either of two limits. Each is where the host meets that pure element (face-centred cubic Au; face-centred cubic Al) or, if that comes first, where the other element's vacancies cost nothing. Each method has its own limits, which are named as in r²SCAN. These are outer bounds, which ignore antisites, the host's other compounds and any that the guest would form. A relaxation volume is by how much the defect would swell a free crystal, and directions are on the conventional cell's three axes.", "known_errors": "Against measurements, the main method's activation energies with equilibrium vacancies, taken at a pure element's chemical potential or midway between the two and not at these records' narrower limits, were 51% off on average (2.25 eV, and at worst 101% too high, for Mo in MoSi₂) for 10 cases in TiC, ZrC, NbC, NiAl, MoSi₂, TiSi₂, CoSi₂ and TiN, and 9 were too high. That misses our mark for the values. The other functionals erred alike. The cell's size and the search's limits explain a part. The rest, which wasn't tested, is probably that real samples are off stoichiometry, and diffuse by clusters of defects or along boundaries. So diffusion in a real film may be many decades faster. The barrier wasn't checked apart from the other terms. In tests, a final mesh 1.6 times as dense moved 9 barriers by 0.01 eV on average (0.4% of their size, and 0.03 eV at most), and 21 vacancies' formation energies by 0.03 eV on average (1.4% of their size, and 0.13 eV at most). Cells of twice the size moved 14 barriers by 0.09 eV on average (3.0% of their size, and 0.39 eV at most), and 12 vacancies' formation energies by 0.07 eV on average (2.3% of their size, and 0.29 eV at most). VASP in our DFT code's place moved 7 barriers by 0.01 eV on average (0.3% of their size, and 0.02 eV at most), and 4 vacancies' formation energies by 0.01 eV on average (0.3% of their size, and 0.02 eV at most). The search can miss a lower path or form. Of 53 routes that a test searched again, twice as hard and with other potentials, 4 ended with a saddle or a resting form over 0.1 eV lower, and 2 with one that much higher, by up to 23% of the barrier. Binding energies are less sure in proportion. The denser mesh moved 7 of them by 0.03 eV on average (9% of their size, and 0.06 eV at most), and the larger cells moved 10 by 0.04 eV (10%, and 0.14 eV at most).", "host": {"name": "AuAl₂", "structure": "fluorite", "space_group": "Fm-3m (225)", "r²SCAN lattice constants, Å": [6.012, 6.012, 6.012], "r²SCAN bulk modulus, GPa": 118, "supercell": "96 sites, at least 12.02 Å from their images", "formation energy, eV per atom": {"r²SCAN": -0.48, "PBEsol": -0.45, "RPBE": -0.42, "optB86b-vdW": -0.44}, "r²SCAN mean Bader charges, e": {"Au": -3.81, "Al": 1.9}, "r²SCAN chemical potentials, in eV from the pure elements'": {"Au-rich": {"Au": 0.0, "Al": -0.73}, "Al-rich": {"Au": -1.45, "Al": 0.0}}}, "values": {"migration barrier, eV": {"r²SCAN": 1.15, "PBEsol": 0.99, "RPBE": 0.89, "optB86b-vdW": 0.93}, "vacancy's formation energy, eV": {"against pure Al": {"r²SCAN": 1.9, "PBEsol": 1.92, "RPBE": 1.49, "optB86b-vdW": 1.74}, "Au-rich": {"r²SCAN": 1.18, "PBEsol": 1.24, "RPBE": 0.86, "optB86b-vdW": 1.08}, "Al-rich": {"r²SCAN": 1.9, "PBEsol": 1.92, "RPBE": 1.49, "optB86b-vdW": 1.74}}, "activation energy with equilibrium vacancies, eV": {"Au-rich": {"r²SCAN": 2.07, "PBEsol": 1.97, "RPBE": 1.47, "optB86b-vdW": 1.74}, "Al-rich": {"r²SCAN": 2.8, "PBEsol": 2.65, "RPBE": 2.09, "optB86b-vdW": 2.4}}, "binding energy of the lowest pair, eV": {"r²SCAN": 0.26, "PBEsol": 0.27, "RPBE": 0.29, "optB86b-vdW": 0.27}, "activation energy at a fixed concentration of vacancies, eV": {"r²SCAN": 0.89, "PBEsol": 0.73, "RPBE": 0.61, "optB86b-vdW": 0.66}, "r²SCAN binding energy of a pair 5.21 Å apart, partly with the quicker settings, eV": 0.02, "the path's highest hop that moves the guest": {"in which": "the guest moves 2.91 Å", "its top over the lowest pair, eV": {"r²SCAN": 1.15, "PBEsol": 0.99, "RPBE": 0.86, "optB86b-vdW": 0.9}}, "directions": "That barrier is for travel in all three dimensions.", "agreement": "r²SCAN, PBEsol, RPBE and optB86b-vdW put the migration barrier from 0.89 to 1.15 eV, a spread of 23% of r²SCAN's value."}, "rates": {"about": "Each is log₁₀ of a rate in s⁻¹, as ν exp(−E/kT) with that functional's energy. ν is 3.1 THz, the frequency in a sine-shaped well of the limiting hop's r²SCAN height, length and mass. That leaves out the entropy and the number of equivalent hops, which can add two or more decades, and an error of 0.1 eV is 0.75 decades at 400 °C.", "one pair's passages over the highest saddle": {"100 °C": {"r²SCAN": -3.1, "PBEsol": -0.9, "RPBE": 0.4, "optB86b-vdW": -0.1}, "400 °C": {"r²SCAN": 3.9, "PBEsol": 5.0, "RPBE": 5.8, "optB86b-vdW": 5.5}, "800 °C": {"r²SCAN": 7.1, "PBEsol": 7.8, "RPBE": 8.3, "optB86b-vdW": 8.1}}}, "the lowest form, in r²SCAN": {"form": "The guest is on a site of Al, 0.05 Å from its centre. Empty site: Al (3.0 Å from the guest).", "guest's nearest atoms' distances, Å": {"Au": [2.6, 2.6, 2.65, 2.65], "Al": [3.02, 3.02, 3.02, 3.03, 3.06]}, "guest's Bader charge, e": 0.18, "guest's Bader volume, Å³": 19.5, "guest's moment, μB": 0.0, "relaxation volume, Å³": -2.0, "atoms around the guest (x y z from it, Å)": "Au 1.52 -1.47 -1.52; Au -1.52 -1.47 1.52; Au -1.51 1.56 -1.51; Au 1.51 1.56 1.51; Al -3.02 0.04 -0.01; Al -0.01 0.04 -3.02; Al 3.02 0.04 0.01; Al 0.01 0.04 3.02; Al 0.00 3.06 0.00"}, "the highest saddle, in r²SCAN": {"on a hop in which": "the guest moves 2.91 Å", "guest's nearest atoms' distances, Å": {"Au": [2.45, 2.46], "Al": [2.99, 2.99, 3.0, 3.0]}, "guest's Bader charge, e": 0.2, "guest's Bader volume, Å³": 21.2, "guest's moment, μB": 0.0, "relaxation volume, Å³": 2.7, "atoms around the guest (x y z from it, Å)": "Au -2.19 0.00 1.11; Au 1.12 0.00 -2.19; Al -0.50 1.50 2.53; Al -0.50 -1.50 2.53; Al 2.55 1.51 -0.52; Al 2.55 -1.51 -0.52; Au 1.01 2.95 1.00; Au 1.01 -2.95 1.00"}, "path": {"about": "Energies here are r²SCAN's with the quicker settings, over form A, which is the lowest with the final ones. These hops can be repeated without end, and each round advances the guest by 2.13 Å along [0 1 1] on average.", "forms": {"A": {"energy, eV": 0.0, "form": "The guest is on a site of Al, 0.05 Å from its centre. Empty site: Al (3.0 Å from the guest)."}, "B": {"energy, eV": 0.21, "form": "The guest is on a site of Al, 0.02 Å from its centre. Empty site: Al (4.2 Å from the guest)."}}, "hops": [{"from": "A", "to": "B", "in which": "an atom of Al moves 3.0 Å", "top, eV": 1.22}, {"from": "B", "to": "A", "in which": "an atom of Al moves 3.0 Å", "top, eV": 1.22}, {"from": "A", "to": "A", "in which": "the guest moves 2.91 Å", "top, eV": 1.22}]}, "run_times": ["r²SCAN relaxation of the perfect supercell, in our DFT code (96 atoms): 43 s on 16 vCPUs (AMD EPYC).", "r²SCAN single points at the full cutoff, on the fine mesh with a search for lower electronic states, and on the coarse mesh, in our DFT code, 6 runs (95 to 96 atoms): 25 to 45 s each on one H100.", "single points in PBEsol, RPBE, optB86b-vdW, in our DFT code, 4 runs (95 to 96 atoms): 11 to 31 s each on one H100.", "relaxations of a reference crystal or molecule in each functional, in our DFT code, 8 runs (1 to 8 atoms): 5 to 20 s each on 8 vCPUs (AMD EPYC, Intel Xeon).", "a search for forms and paths with the learned potential PET-MAD-S 1.6, which only proposes structures (95 atoms): 716 s on 8 vCPUs (AMD EPYC).", "a stretch of the search for the lowest path, which is many r²SCAN relaxations and elastic bands, in our DFT code (95 atoms): 146 s on one H100.", "a search for single sites' forms with the learned potential PET-MAD-S 1.6, which only proposes structures, 2 runs (95 to 96 atoms): 66 to 202 s each on 4 vCPUs (AMD EPYC, Intel Xeon).", "r²SCAN relaxations of one site, in our DFT code, 2 runs (95 to 96 atoms): 56 to 123 s each on 8 vCPUs (AMD EPYC, Intel Xeon 6975P-C)."]}